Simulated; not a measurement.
{"formula": "Ba3Ca2Ag3", "space_group": "Cmcm", "property": "Bader charges", "method": {"name": "r²SCAN, with Bader's analysis of the density", "program": "our DFT code", "known_error": "In our tests on over 100 crystals, our DFT code's and VASP's mean charges of an element differed by 0.01 e in the median, and by about 0.3 e at most, in perchlorates, where our DFT code's match a calculation with all the electrons."}, "notes": ["Sites are numbered by element in the order of the structure's list, and are given only where an element's atoms differ by 0.05 e or more.", "A Bader charge is not an oxidation state: in a salt it's usually smaller, and in an alloy it also counts how the atoms share the space.", "Our own script averages the atoms' charges, and gives any maximum of the density on a bond between two like atoms of a non-metal or metalloid to those atoms."], "caution": "Some of these results are doubtful; see the notes after them.", "structure": {"cell": {"a": 4.756, "b": 14.792, "c": 17.031}, "sites": [["Ba", "4c", 0, 0.1576, 0.25], ["Ba", "8f", 0, 0.445, 0.1205], ["Ca", "8f", 0, 0.2737, 0.578], ["Ag", "4c", 0, 0.8305, 0.25], ["Ag", "8f", 0, 0.0943, 0.0318]], "relaxed_in": "r²SCAN", "starting_structure": "a calculated one from the Alexandria database"}, "values": {"mean_charges_e": null}, "ground_state": {"method": "r²SCAN", "program": "our DFT code", "energy_above_hull_meV_per_atom": 23, "magnetic_order": "none"}, "notes_on_the_results": {"notes": ["A run for this analysis departs from the ground state's: a moment differs by 0.18 μB. So one of the two isn't converged, or they are in different states. For that reason its figures, which follow, don't count as the crystal's values.", "Bader charges, in e, as each element's mean: Ba +0.96, Ca +1.11 and Ag −1.70.", "Where an element's atoms differ, their charges by site are: Ba1 +0.82 and Ba2 +1.03.", "The atoms' regions have mean volumes, in Å³, of: Ba 37.4, Ca 21.1 and Ag 48.4.", "The remaining notes are on the crystal's structure and ground state.", "No moments are counted, by the atomic spheres and the net moment, but the run that gives the ground state's energy is spin-polarised, which the real crystal may not be. Its spin density's absolute value adds up to 0.13 μB per atom. Other results here may be for a state without spin."]}, "run_times": {"this_property": ["Our DFT code, r²SCAN single point with Bader charges, 2 runs (16 atoms, 225 k-points, spin-polarised): 7.5 to 8.7 min each on 16 vCPUs (AMD EPYC)."]}}